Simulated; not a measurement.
{"formula": "RbNa2VCl6", "space_group": "R3", "property": "refractive index and optical absorption", "method": {"name": "r²SCAN+U+rVV10 by independent particles, moved to HSE06's gap, without excitons, local fields, phonons or spin–orbit coupling", "program": "dft", "known_error": "We have no test on magnets, and in our tests on 54 other crystals with direct gaps over 1.2 eV, it missed the refractive index measured below the gap by 3% on average."}, "notes": ["In a magnet one shift for all transitions is crude, and those within an ion's own shell, which colour many such crystals, are missing.", "The onsets share the error of HSE06's gap. In our tests on 44 magnetic insulators of 3d metals, HSE06 missed the measured gap, mostly an edge of absorption, by 0.7 eV on average, and was usually too wide.", "Coordinates of k are in the reciprocal axes of the conventional cell.", "The remaining notes are on the crystal's structure and ground state.", "In our tests on five chlorides and bromides, the gap in r²SCAN with a U was up to 1.5 eV too narrow.", "r²SCAN+U+rVV10 can choose the wrong magnetic order, or give one to a crystal that really has none."], "caution": "The crystal's structure or ground state is in some doubt; see the notes after the results.", "structure": {"cell": {"a": 6.926, "c": 18.815}, "sites": [["Rb", "3a", 0, 0, 0], ["Na", "3a", 0, 0, 0.1933], ["Na", "3a", 0, 0, 0.7134], ["V", "3a", 0, 0, 0.521], ["Cl", "9b", 0.0118, 0.298, 0.4515], ["Cl", "9b", 0.0898, 0.72, 0.2663]], "relaxed_in": "r²SCAN+U+rVV10 (U = 1 eV on V)", "starting_structure": "a calculated one from the Alexandria database"}, "values": {"refractive_index_at_long_wavelengths": 1.67, "electronic_permittivity": 2.79, "refractive_index_at_589_nm": 1.7, "birefringence_at_long_wavelengths": 0.001, "birefringence_at_589_nm": 0.0, "abbe_number": 28, "onset_of_direct_absorption_at_1_per_μm_eV": 3.14, "onset_above_band_gap_eV": 0.12, "onset_of_direct_absorption_at_10_per_μm_eV": 5.62, "direct_absorption_at_589_nm_per_μm": 0, "efficiency_of_an_ideal_solar_cell_0.5_μm_thick_by_direct_absorption_percent": 0.9}, "ground_state": {"method": "r²SCAN+U+rVV10", "program": "dft", "energy_above_hull_meV_per_atom": 64, "magnetic_order": "ferromagnetic", "kind_of_order_is_decided_in_this_method": false}, "notes_on_the_results": {"notes": ["Every transition is moved up by 1.47 eV, which makes the least direct gap 3.12 eV, as in HSE06. The band gap in HSE06 is 3.02 eV, and without phonons nothing is absorbed between the two.", "The transition across r²SCAN+U+rVV10's least direct gap, at the zone-boundary point k = (0.5, 0, 0.5), is forbidden or nearly so: its Kane energy 2|p|²/m is under 0.01 eV. No transition at that point up to 3.0 eV higher has a mean Kane energy of 1 eV.", "The polarisations' onsets lie close together: their spread, from where one reaches 1 per μm to where all do, is 0.02 eV.", "Up to 10 eV, the mean ε₂, smoothed by 0.1 eV, has peaks of 0.65 at 4.5 eV, 1.9 at 6.1 eV, 2.7 at 7.3 eV and 1.8 at 8.6 eV.", "Sunlight (AM1.5G) offers 1.7 mA/cm² above the band gap of 3.02 eV, of which a film 500 nm thick on a mirror, with no reflection at its front, absorbs 0.4 by direct transitions. With only the radiative loss of a perfect absorber with that gap, a film's efficiency would be 0.9%.", "The remaining notes are on the crystal's structure and ground state.", "The magnetic order is undecided, since the lowest states are too close to rank with confidence.", "The gap depends on the order: in r²SCAN+U+rVV10 and on the same k-points, another state, with opposed spins and no net moment, has a gap that is 0.10 eV wider."]}, "run_times": {"this_property": ["HSE06 single point with band energies (10 atoms, 3×3×3 k-mesh, bands at 3 k-points, spin-polarised): 2.2 min on 16 vCPUs (Intel Xeon).", "r²SCAN+U+rVV10 single point with independent-particle optics (10 atoms, 200 k-points, 95 bands, k·p interpolation between the k-points, spin-polarised): 29 s on 16 vCPUs (AMD EPYC).", "r²SCAN+U+rVV10 single point with independent-particle optics (10 atoms, 200 k-points, 1 k-point for the optics, 24 empty bands, spin-polarised): 25 s on 16 vCPUs (AMD EPYC).", "Together these used 50 vCPU-minutes."]}}